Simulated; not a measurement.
{"material": "amorphous La₅₀Hf₂₈Nb₂₂ oxide", "family": "optical oxide films and glasses", "design": {"base": "La", "second": "Nb", "second_percent": 22, "third": "Hf", "third_percent": 28, "fourth": null, "fourth_percent": 0}, "nominal_atomic_percent": {"Hf": 9.79, "La": 17.48, "Nb": 7.69, "O": 65.03}, "method": "One cell of this glass, which learned potentials quenched from the melt and DFT then relaxed. One cell's values scatter about the glass's. Springs kept the hot anions from pairing. So fast a quench leaves more disorder than a real glass has, and the composition may really crystallise or unmix. VASP then calculated the cells in r²SCAN+rVV10 at one k-point, without spin. A learned potential proposes how the ions follow a strain or a field, and directions in which it slides are pinned. That can leave one cell's modulus a fifth too high. The moduli are Voigt's averages, an upper bound. Neighbours are counted within 1.32 times the cation's usual distance to its three nearest anions, and their means are over the cations. The mean bond length averages each kind of bond's median. The formation energy is from the elements' crystals and molecules, with no correction. The electrons' responses are plain r²SCAN's. The spectrum is of independent electrons on a finer mesh, with the empty bands raised by HSE06's shift. Tauc's line is fitted where α is 30,000 to 200,000 per cm, and no gap is given where it ends well below the cells' lowest transitions. The index is at 633 nm, from ε∞ in a finite field, with that spectrum's dispersion.", "check_against_measurements": {"summary": "Against measurements on dense films and bulk glasses of oxides and oxynitrides, this method's mean error, and its root-mean-square error in a change, were: density 1% low and 5% (45 cases); Young's modulus 18% low and 21% (29 cases); index 1% high and 3% (34 cases); dielectric constant κ 3% low and 37% (76 cases); Tauc gap 13% low and 23% (31 cases, and 1 with no value). Over amorphous materials of all sorts, they were 1% high and 2% for 50 bond lengths, and 1% high and 13% for 53 coordination numbers. No formation energy or thermal conductivity was compared.", "properties": {"density": {"bar": "met", "least_change_taken_as_resolved": "12%"}, "Young's modulus": {"bar": "missed, with an error in a change of 21% (23% among films), against a bar of 11% and 64% for predicting no change", "least_change_taken_as_resolved": "26%"}, "refractive index": {"bar": "missed, with an error in a change of 4.1% among films, against a bar of 3.5% and 19% for predicting no change", "least_change_taken_as_resolved": "7%"}, "dielectric constant κ": {"bar": "missed, with an error in a change of 37% (45% among films), against a bar of 15% and 90% for predicting no change", "least_change_taken_as_resolved": "57%"}, "Tauc gap": {"bar": "missed, with an error in a change of 23%, against a bar of 9% and 39% for predicting no change", "least_change_taken_as_resolved": "26%"}, "mean bond length": {"bar": "missed, with an error in a change of 2.7% among films, against a bar of 2% and 22% for predicting no change", "least_change_taken_as_resolved": "4%"}, "mean coordination number": {"bar": "missed, with an error in a change of 13% (15% among films), against a bar of 10% and 69% for predicting no change", "least_change_taken_as_resolved": "17%"}}}, "known_limit": "In the comparison with measurements, five of nine films with much La or Zr had a calculated κ of 1.6 to 1.8 times the measured one, though two of LaLuO₃ had a third too little. So a rise in κ that comes from adding either may not be real.", "atoms_in_the_cell": {"Hf": 10, "La": 18, "Nb": 8, "O": 67}, "density_g_per_cm3": 6.535, "youngs_modulus_gpa": 76.225, "mean_coordination": 6.333, "mean_bond_length_angstrom": 2.273, "formation_energy_ev_per_atom": -3.556, "static_dielectric_constant": 20.806, "refractive_index": 2.063, "tauc_gap_ev": 4.649, "bulk_modulus_gpa": 81.121, "shear_modulus_gpa": 28.37, "electronic_dielectric_constant": 4.112, "hse06_gap_between_levels_at_gamma_ev": 4.607, "failures": [], "structure_from_the_learned_potential": {"cubic_cell_side_angstrom": 11.633, "positions_angstrom": {"Hf": [[3.53, 5.087, 9.785], [0.01, 1.679, 2.008], [1.656, 3.321, 7.525], [2.594, 6.703, 6.718], [0.303, 11.321, 8.602], [11.602, 9.017, 5.592], [8.885, 8.988, 11.415], [5.475, 11.08, 11.185], [10.337, 10.662, 3.213], [4.661, 11.055, 2.571]], "La": [[6.865, 3.342, 10.215], [10.691, 1.695, 5.669], [0.724, 8.032, 9.647], [3.718, 9.406, 5.224], [7.208, 9.056, 2.984], [3.55, 7.813, 1.218], [8.228, 0.848, 0.823], [9.281, 4.32, 1.884], [10.706, 5.553, 6.796], [0.023, 7.252, 1.818], [10.978, 2.789, 10.058], [7.312, 0.214, 5.704], [3.653, 0.372, 8.441], [8.683, 8.385, 7.796], [1.873, 4.577, 3.507], [5.664, 3.503, 2.893], [4.906, 8.038, 9.063], [1.72, 10.934, 0.122]], "Nb": [[8.064, 3.846, 5.391], [6.106, 6.449, 5.81], [2.546, 1.125, 4.776], [5.27, 2.817, 6.552], [3.448, 2.33, 0.498], [8.96, 11.468, 9.218], [6.52, 6.648, 0.117], [9.449, 5.913, 10.32]], "O": [[5.549, 6.012, 1.522], [5.646, 4.586, 5.47], [3.364, 8.485, 7.439], [6.449, 7.616, 7.281], [6.419, 10.924, 1.502], [10.768, 5.076, 11.321], [2.084, 6.593, 2.493], [9.922, 3.964, 5.029], [1.329, 1.971, 5.993], [8.718, 1.565, 10.012], [1.563, 1.934, 0.544], [5.625, 5.726, 10.26], [3.906, 10.312, 0.785], [11.036, 0.265, 10.283], [9.248, 10.118, 1.473], [6.53, 2.382, 4.907], [3.648, 2.778, 7.554], [4.633, 9.005, 2.994], [3.922, 5.775, 7.977], [11.287, 3.425, 7.66], [0.102, 9.588, 7.516], [8.586, 10.452, 4.225], [5.566, 8.268, 11.41], [1.276, 2.122, 3.478], [1.835, 4.085, 9.407], [5.654, 10.924, 4.349], [7.341, 2.899, 1.352], [2.957, 6.826, 10.466], [6.263, 1.231, 10.977], [10.177, 0.411, 7.775], [6.33, 3.462, 7.87], [8.038, 5.425, 6.424], [4.295, 3.434, 10.826], [7.753, 10.658, 10.744], [4.335, 6.969, 5.397], [2.844, 11.313, 3.515], [10.056, 1.194, 3.243], [5.038, 10.359, 9.4], [1.386, 1.36, 8.529], [6.976, 7.252, 4.469], [11.384, 10.975, 4.99], [8.015, 5.277, 11.623], [0.999, 6.669, 7.853], [4.531, 1.393, 1.773], [10.257, 2.444, 0.756], [0.134, 11.384, 1.836], [9.088, 4.35, 9.368], [1.409, 8.635, 0.467], [8.553, 2.206, 6.308], [3.405, 3.743, 1.794], [7.713, 4.425, 3.61], [1.685, 8.045, 5.323], [7.851, 10.747, 7.89], [11.452, 4.885, 2.613], [7.999, 7.507, 10.127], [3.647, 0.714, 10.874], [1.763, 10.28, 9.547], [5.485, 0.989, 6.969], [2.937, 11.491, 6.159], [11.045, 8.79, 3.509], [7.893, 7.761, 1.128], [3.868, 2.398, 4.711], [10.443, 7.713, 11.353], [9.811, 9.715, 9.55], [10.182, 6.803, 8.774], [10.13, 7.775, 6.069], [1.75, 4.839, 6.042]]}}, "structure_relaxed_by_dft": {"cubic_cell_side_angstrom": 11.573, "positions_angstrom": {"Hf": [[3.506, 5.059, 9.748], [11.56, 1.738, 1.998], [1.651, 3.315, 7.504], [2.597, 6.641, 6.671], [0.296, 11.275, 8.526], [11.558, 8.976, 5.524], [8.838, 8.943, 11.338], [5.489, 10.987, 11.14], [10.298, 10.623, 3.174], [4.625, 11.001, 2.574]], "La": [[6.855, 3.331, 10.154], [10.642, 1.729, 5.599], [0.731, 8.0, 9.557], [3.728, 9.321, 5.2], [7.176, 9.01, 2.954], [3.533, 7.771, 1.207], [8.212, 0.856, 0.834], [9.198, 4.312, 1.9], [10.63, 5.52, 6.733], [0.008, 7.192, 1.766], [10.99, 2.824, 10.012], [7.283, 0.192, 5.683], [3.628, 0.357, 8.419], [8.653, 8.371, 7.726], [1.872, 4.543, 3.494], [5.616, 3.48, 2.866], [4.881, 7.987, 9.041], [1.697, 10.884, 0.136]], "Nb": [[7.959, 3.812, 5.401], [6.11, 6.42, 5.805], [2.499, 1.08, 4.774], [5.222, 2.792, 6.525], [3.429, 2.312, 0.47], [8.935, 11.438, 9.17], [6.51, 6.619, 0.13], [9.425, 5.899, 10.252]], "O": [[5.528, 5.981, 1.529], [5.647, 4.535, 5.454], [3.322, 8.416, 7.427], [6.396, 7.643, 7.239], [6.399, 10.898, 1.53], [10.779, 5.089, 11.237], [2.057, 6.553, 2.462], [9.828, 3.964, 5.004], [1.326, 1.915, 6.039], [8.653, 1.577, 9.955], [1.524, 1.957, 0.543], [5.592, 5.719, 10.22], [3.889, 10.257, 0.795], [10.925, 0.265, 10.197], [9.207, 10.069, 1.451], [6.494, 2.342, 4.855], [3.639, 2.783, 7.578], [4.62, 8.943, 2.978], [3.922, 5.7, 7.936], [11.227, 3.417, 7.61], [0.105, 9.528, 7.458], [8.559, 10.392, 4.21], [5.606, 8.288, 11.406], [1.199, 2.097, 3.541], [1.799, 4.056, 9.412], [5.61, 10.834, 4.358], [7.286, 2.888, 1.348], [2.963, 6.823, 10.415], [6.206, 1.225, 10.92], [10.12, 0.405, 7.685], [6.354, 3.424, 7.798], [7.966, 5.429, 6.428], [4.303, 3.419, 10.76], [7.7, 10.602, 10.69], [4.315, 6.884, 5.364], [2.794, 11.234, 3.488], [9.942, 1.208, 3.186], [5.014, 10.297, 9.349], [1.369, 1.387, 8.551], [6.961, 7.251, 4.473], [11.37, 10.949, 4.934], [7.984, 5.237, 11.543], [1.012, 6.56, 7.831], [4.482, 1.382, 1.775], [10.174, 2.469, 0.73], [0.109, 11.385, 1.796], [9.082, 4.343, 9.292], [1.394, 8.593, 0.466], [8.505, 2.182, 6.286], [3.385, 3.731, 1.775], [7.647, 4.416, 3.612], [1.682, 7.971, 5.283], [7.826, 10.69, 7.834], [11.399, 4.764, 2.572], [7.944, 7.474, 10.076], [3.605, 0.709, 10.837], [1.745, 10.246, 9.495], [5.44, 0.964, 6.937], [2.893, 11.382, 6.151], [11.011, 8.751, 3.455], [7.93, 7.671, 1.156], [3.819, 2.363, 4.716], [10.399, 7.671, 11.259], [9.771, 9.661, 9.509], [10.13, 6.788, 8.695], [10.077, 7.743, 5.99], [1.753, 4.786, 5.985]]}}, "run_times": ["melt and quench on the learned potential PET-MAD-S 1.6 (with VASP's single points, to correct its pressure), 6 runs (97 to 103 atoms): 5,830 to 15,324 s each on 4 vCPUs (AMD EPYC).", "r²SCAN+rVV10 relaxation in VASP, 6 runs (97 to 103 atoms): 399 to 1,949 s each on 16 vCPUs (AMD EPYC, Intel Xeon).", "r²SCAN response to a field in VASP, 4 runs (103 atoms): 2,314 to 6,609 s each on 16 vCPUs (AMD EPYC, Intel Xeon).", "r²SCAN response to a field in VASP (again, by damped steps, as the Born charges had missed their sum rule) (103 atoms): 7,105 s on 16 vCPUs (AMD EPYC).", "r²SCAN+rVV10 force constants in VASP, 4 runs (103 atoms): 791 to 1,951 s each on 16 vCPUs (AMD EPYC, Intel Xeon).", "r²SCAN+rVV10 elastic constants in VASP, 6 runs (97 to 103 atoms): 1,760 to 3,124 s each on 16 vCPUs (AMD EPYC).", "HSE06 levels in VASP, 4 runs (103 atoms): 394 to 792 s each on 16 vCPUs (AMD EPYC, Intel Xeon).", "r²SCAN optical spectrum in VASP, 4 runs (103 atoms): 900 to 2,115 s each on 16 vCPUs (AMD EPYC, Intel Xeon)."]}